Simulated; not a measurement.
{"material": "amorphous Al₃₆Ge₃₀Zr₁₉La₁₅ oxide", "nominal_atomic_percent": {"Al": 13.11, "Ge": 10.93, "La": 5.46, "O": 63.57, "Zr": 6.92}, "how_its_cells_were_made": "The learned potential PET-MAD-S 1.6 cooled 6 melts of about 101 atoms (starting temperature 3100 to 3900 K) at 69 to 85 K/ps, with its pressure corrected to DFT's, to 45% of their starting temperature, and then to 300 K in a few ps. VASP, in r²SCAN+rVV10 without spin, then relaxed each glass's atoms and volume at 0 K. Springs kept the hot anions from pairing. So fast a quench leaves more disorder than a real glass has, and the composition may really crystallise or unmix.", "cell": "Number 6 of 6. One cell's values scatter about the glass's.", "atoms_in_the_cell": {"Al": 14, "Ge": 11, "La": 6, "O": 66, "Zr": 7}, "structure": {"method": "A learned potential's quench, last relaxed in r²SCAN+rVV10 by our DFT code.", "cubic_cell_side_angstrom": 10.977, "positions_angstrom": {"Al": [[10.32, 0.76, 5.7], [4.82, 10.62, 1.88], [5.19, 4.89, 0.23], [2.03, 5.97, 0.95], [2.9, 8.5, 7.78], [1.06, 7.58, 9.59], [4.55, 6.05, 8.18], [4.31, 3.06, 5.61], [10.52, 2.26, 0.23], [9.04, 4.72, 3.49], [1.73, 5.25, 7.55], [3.97, 8.0, 2.41], [10.77, 4.68, 9.94], [7.07, 8.63, 1.75]], "Ge": [[5.81, 4.22, 3.55], [5.93, 3.62, 8.47], [5.52, 10.45, 8.84], [7.03, 1.63, 10.24], [4.72, 6.69, 5.03], [0.97, 8.91, 5.18], [0.65, 10.71, 2.62], [8.15, 4.15, 0.93], [8.4, 10.04, 7.38], [0.11, 2.51, 3.21], [2.08, 2.13, 6.82]], "La": [[1.68, 5.26, 4.4], [7.68, 7.01, 9.4], [7.42, 1.24, 3.04], [4.58, 10.39, 5.4], [2.16, 0.09, 10.3], [10.25, 7.58, 2.39]], "O": [[4.98, 3.58, 9.94], [0.25, 0.9, 3.95], [1.76, 0.61, 1.66], [10.43, 3.86, 4.08], [2.45, 1.84, 8.52], [3.98, 10.26, 8.0], [4.98, 6.31, 10.16], [6.09, 9.06, 9.75], [4.03, 10.04, 0.42], [4.17, 9.58, 3.15], [0.46, 1.93, 6.39], [5.67, 8.11, 5.42], [2.51, 8.93, 6.09], [0.89, 6.09, 10.55], [1.73, 3.11, 3.0], [1.59, 7.1, 7.96], [3.21, 2.05, 0.16], [2.64, 3.78, 6.41], [2.96, 7.47, 1.04], [6.09, 2.94, 4.73], [3.36, 1.49, 5.71], [3.21, 4.68, 0.61], [8.34, 3.67, 6.54], [8.3, 9.27, 5.84], [9.27, 5.31, 1.81], [7.23, 2.52, 0.77], [7.59, 3.88, 2.87], [9.97, 2.15, 1.91], [6.16, 5.29, 8.04], [6.46, 0.54, 5.06], [8.93, 5.93, 4.71], [7.02, 5.19, 0.13], [4.73, 1.3, 2.5], [5.2, 4.1, 1.87], [8.13, 6.83, 7.02], [6.58, 10.33, 1.9], [8.91, 9.16, 8.77], [10.8, 0.68, 10.5], [7.98, 8.08, 3.18], [8.35, 8.38, 0.52], [5.5, 7.83, 1.47], [0.85, 3.41, 0.01], [10.18, 10.04, 1.87], [3.95, 5.96, 6.37], [0.89, 4.13, 8.65], [4.01, 4.02, 4.09], [8.13, 0.35, 10.39], [3.57, 6.9, 3.74], [7.35, 2.62, 8.79], [0.06, 8.69, 10.44], [9.1, 0.65, 7.14], [9.62, 5.64, 8.91], [5.35, 2.74, 7.08], [10.95, 10.09, 5.93], [4.41, 7.76, 8.23], [6.72, 10.78, 7.57], [5.47, 0.9, 9.87], [6.12, 5.83, 4.29], [3.2, 5.05, 8.62], [1.03, 6.0, 2.35], [1.35, 9.36, 3.46], [8.9, 1.54, 4.83], [0.42, 5.3, 6.35], [2.47, 8.73, 9.56], [9.4, 3.6, 10.68], [0.24, 7.43, 4.69]], "Zr": [[7.67, 7.54, 5.13], [9.43, 5.27, 6.81], [9.54, 9.96, 10.71], [7.48, 1.86, 6.32], [2.59, 3.5, 9.82], [3.46, 2.74, 1.96], [4.34, 8.19, 10.47]]}}, "density": {"method": "The volume that VASP's r²SCAN+rVV10 gave after the learned potential's quench.", "known_error": "It was 4% from the measured density (root mean square) in 45 oxide glasses and dense films.", "g_per_cm3": 4.65}, "thermal_conductivity": {"method": "Calculated by the harmonic theory of Allen and Feldman, in r²SCAN+rVV10 without spin, by our plane-wave PAW DFT code. That relaxed the cell's atoms again at its volume, to 0.003 eV/Å, and found its force constants by perturbation theory, at 500 eV and Γ. They were interpolated to 4×4×4 wavevectors, with the long-ranged forces of the Born charges. A mode's diffusivity sums its couplings to the others by the heat flux, and we gave that sum's delta function a Gaussian's standard deviation of 1.1 meV, which is four spacings of the lower half of the modes. The modes have Bose–Einstein statistics, and the structure is frozen at every temperature. Anharmonicity, the long free paths of sound waves, any electrons' heat and a film's interfaces are left out.", "known_error": "It usually reads low, and it failed its check on films. For about 55 bulk oxide glasses at room temperature, it gave a median 0.8 of the measured value, and 0.65 to 1.1 for eight in ten. About a quarter of those were measured as diffusivities, which we multiplied by our own heat capacities. For 19 oxide and nitride films the median was 0.8 too, but that range was 0.5 to 1.6, and it predicted the changes between one laboratory's films no better than assuming none. In–Zn and In–Ga–Zn oxides read 0.45 to 0.75, and no oxide of Hf or Zr could be checked. Other temperatures are nearly unchecked, and the cold values can be much lower still, as Si₃N₄'s was at 100 K.", "at_300_k_w_per_m_k": 0.84, "along_x_y_and_z_at_300_k_w_per_m_k": [0.811, 0.878, 0.833], "by_temperature_w_per_m_k": {"100 K": 0.416, "150 K": 0.58, "200 K": 0.697, "250 K": 0.78, "300 K": 0.84, "400 K": 0.918, "500 K": 0.963, "600 K": 0.99}}, "dielectric_response": {"method": "Perturbation theory in r²SCAN+rVV10 by our DFT code, on a shifted 2×2×2 mesh, with the ions' part from the harmonic modes at Γ. One soft mode can dominate that part in a cell.", "known_error": "These weren't themselves checked against measurements. In 356 oxide cells both constants were a median 2% above those of a method in VASP, whose static constant erred by about 25% against measured oxides. That one was 1.6 to 1.8 times too high for five of nine films with much La or Zr, and only 0.4 to 0.6 of the four highest measured constants, those of Nb₂O₅, SrTa₂O₆, LaLuO₃ and a bismuth borate.", "electronic_dielectric_constant": 3.49, "static_dielectric_constant": 15.3, "mean_born_charges_e": {"Al": 2.87, "Ge": 3.42, "La": 4.14, "O": -2.07, "Zr": 4.86}}, "run_times": ["r²SCAN+rVV10 relaxation, perturbation theory with a field and Allen–Feldman sums in our DFT code (104 atoms): 531 s on 16 vCPUs (AMD EPYC)."]}